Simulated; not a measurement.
{"formula": "BaUS3", "space_group": "Pnma", "property": "relaxed structure and formation energy", "method": {"name": "r²SCAN+rVV10", "program": "dft", "known_error": "On compounds of Pa to Cm in our tests, with or without rVV10, it missed over 50 measured formation enthalpies by 0.07 to 0.08 eV per atom and 147 volumes by 2.2% on average."}, "notes": ["A learned potential took the relaxation's first steps, and DFT finished it. No distortion of lower symmetry was looked for, except any that an order of spins or orbitals brings, so the crystal may be unstable against one.", "In our tests the cohesive energies of Th to Cm missed by up to 1 eV per atom.", "A label such as S1 counts that element's sites, in the structure's order.", "The formation energy is relative to bcc Ba, α-U and orthorhombic S₈.", "A partly filled 5f shell has several states in r²SCAN, and a calculation can end in one that is up to 0.1 eV per atom above the lowest, with another gap and another ranking of the magnetic orders.", "The moments on uranium are the spins alone, without the orbital moment, which opposes the spin and is usually as large or larger. The real moments on uranium, and their order, may be quite different, or they may vanish.", "Uranium has no stable isotope, so this crystal is radioactive.", "r²SCAN+rVV10 can choose the wrong magnetic order, or give one to a crystal that really has none."], "structure": {"cell": {"a": 7.532, "b": 10.373, "c": 7.186}, "sites": [["Ba", "4c", 0.0651, 0.25, 0.482], ["U", "4a", 0, 0, 0], ["S", "4c", 0.4758, 0.25, 0.5897], ["S", "8d", 0.2003, 0.5467, 0.6991]], "relaxed_in": "r²SCAN+rVV10", "before_relaxation": {"source": "a measured one from the Crystallography Open Database", "space_group": "Pnma", "cell": {"a": 7.479, "b": 10.326, "c": 7.172}, "sites": [["Ba", "4c", 0.0638, 0.25, 0.4825], ["U", "4a", 0, 0, 0], ["S", "4c", 0.477, 0.25, 0.591], ["S", "8d", 0.2011, 0.5472, 0.6987]]}}, "values": {"formation_energy_eV_per_atom": -2.113, "cohesive_energy_eV_per_atom": 5.61, "band_gap_eV": 0.28, "gap_is_direct": true, "least_direct_gap_eV": 0.28, "density_g_per_cm3": 5.58, "volume_Å3_per_atom": 28.08, "magnetic_order": "ferromagnetic", "kind_of_order_is_decided_in_this_method": null, "net_moment_μB_per_formula_unit": 2.0, "dimensions_of_bonding": 3, "is_polar": false, "nearest_neighbours_Å": {"U–S": 2.68, "Ba–S": 3.15}, "neighbours": {"Ba": "8 S at 3.15 to 3.60 Å [1 more S at 4.16 Å]", "U": "6 S (4 at 2.68 and 2 at 2.72 Å) [US₆ octahedron]", "S1": "2 U at 2.68 Å (151° apart) and 2 Ba at 3.15 and 3.19 Å", "S2": "2 U at 2.68 and 2.72 Å (149° apart) and 3 Ba (1 at 3.18, 1 at 3.42 and 1 at 3.60 Å)"}}, "measured": ["Measured at 100 K: a = 7.479 Å, b = 10.326 Å and c = 7.172 Å (Mesbah and Ibers, Journal of Solid State Chemistry, 2013; COD 1562720). The relaxed volume is 1.4% larger. In the measured cell, the relaxed fractional coordinates put every atom within 0.02 Å of its measured place.", "Measured: density 5.6 g/cm³ (GdFeO3 type, X-ray density, X-ray powder diffraction).", "Measured: volume 27.70 Å³/atom (100 K, diffraction)."], "notes_on_the_results": {"notes": ["No energy above the hull was calculated in this method.", "The band gap is direct, at Γ. Both edges of the gap belong to the majority spin. r²SCAN puts the filled 5f levels of uranium too high and the empty ones too low, so the real gap may be much wider than r²SCAN's.", "The f electrons can settle in several states here, and a plain start needn't reach the lowest. So after a first relaxation and search of the magnetic orders, the DFT code searched for it, on coarse settings and with no symmetry imposed. The r²SCAN+rVV10 structure and order were then found again, starting from that search's orbitals. A lower state may still exist, as in a larger cell. Each search of the orbitals was also tried with a negligible U, of 10⁻⁶ eV, which can change where it ends. The crystal isn't compared with competing phases, since their orbitals weren't searched in that way. The ground state wasn't run with spin–orbit coupling."]}, "run_times": {"relaxation_and_ground_state": ["r²SCAN+rVV10 single point, 30 runs (spin-polarised): from 42 s (20 atoms, 36 k-points, light settings) to 67 min (80 atoms, 32 k-points) on 16 vCPUs, summing to 5.0 h.", "r²SCAN+rVV10 single point, 23 runs: from 92 s (20 atoms, 36 k-points, light settings) to 19 min (40 atoms, 16 k-points, spin-polarised, light settings) on 4 vCPUs, summing to 3.4 h.", "r²SCAN+rVV10 relaxation, with its SCF unconverged, 3 runs (20 atoms, spin-polarised): from 2.6 min (36 k-points) to 3.5 min (90 k-points) on 16 vCPUs (AMD EPYC), summing to 9.3 min.", "r²SCAN+rVV10 relaxation, 4 runs (spin-polarised): from 3.1 min (20 atoms, 36 k-points, 4 steps) to 13 min (20 atoms, 36 k-points, 6 steps) on 16 vCPUs (AMD EPYC), summing to 31 min.", "r²SCAN+rVV10 relaxation, 3 runs (spin-polarised): from 11 min (40 atoms, 16 k-points, 4 steps) to 12 min (20 atoms, 90 k-points, 5 steps) on 32 vCPUs (AMD EPYC), summing to 35 min.", "r²SCAN+rVV10 relaxation (20 atoms, 36 k-points, spin-polarised, 5 steps): 26 min on 4 vCPUs (Intel Xeon).", "r²SCAN+rVV10 search for the lowest filling of the orbitals, 6 runs (spin-polarised, light settings): from 83 s (20 atoms, 4 k-points) to 39 min (40 atoms, 2 k-points) on 4 vCPUs (Intel Xeon), summing to 80 min.", "r²SCAN+rVV10 single point with band energies (20 atoms, 128 k-points, bands at 73 k-points, spin-polarised): 4.1 min on 16 vCPUs (Intel Xeon).", "r²SCAN+rVV10 single point with band energies (20 atoms, 128 k-points, bands at 4 k-points, spin-polarised): 7.2 min on 4 vCPUs (Intel Xeon).", "Together these used 131 vCPU-hours."]}}